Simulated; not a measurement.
{"formula": "MoPd3", "space_group": "Pmmn", "property": "orbital make-up of the electronic states", "method": {"name": "r²SCAN, with Löwdin's projections of the states", "program": "our DFT code", "known_error": "In our tests on 61 crystals, our DFT code and VASP agreed within 0.05 eV on a centre and 1 point on a share nine times in ten, but another choice of orbitals often changes a share by 10 to 60% of itself, and typically moves a centre by 0.1 eV, or by 0.3 for an early metal's d and 0.7 for a metal's p."}, "notes": ["Our DFT code projects the states on free atoms' orbitals, made orthogonal by Löwdin's method, and our own script averages over energy, so counts and shares are approximate.", "A shell's centre is the mean energy of the middle 80% of its filled states, over all its element's atoms, and its marks are the means around their 10% and 90% points. Its count includes its share of the bonds, so a formally empty shell has one too.", "Energies are from the Fermi level, and states are counted down to −12 eV, or −17 for Mo 4d. A shell may have gaps between its marks, so its centre is a mean and needn't be a level. Weight in a distant band can pull a mark far out, and the centre too.", "Densities of states are of both spins, and are converged to about 5%, except beside narrow peaks and in dips. Those at the Fermi level are averaged over about 0.1 eV, so beside a steep edge they take in its tail.", "The rest of the states lies in shells that aren't named, such as most elements' outer s, or in no orbital, as between the atoms. Most metals' empty p shells aren't projected on, so their neighbours' counts and shares take in part of that weight."], "caution": "The crystal's structure or ground state is in some doubt; see the notes after the results.", "structure": {"origin_choice": 2, "cell": {"a": 4.548, "b": 5.404, "c": 4.823}, "sites": [["Mo", "2a", 0.25, 0.25, 0.1582], ["Pd", "2b", 0.25, 0.75, 0.152], ["Pd", "4e", 0.25, 0.0002, 0.6621]], "relaxed_in": "r²SCAN", "starting_structure": "a calculated one from the Alexandria database"}, "values": {"filled_shells": {"Mo 4d": {"electrons_per_atom": 5.1, "centre_eV": -2.83, "lower_mark_eV": -5.6, "upper_mark_eV": -0.4}, "Pd 4d": {"electrons_per_atom": 9.2, "centre_eV": -3.55, "lower_mark_eV": -5.5, "upper_mark_eV": -1.4}}, "states_at_the_fermi_level_per_eV_per_atom": 0.68, "mean_states_per_eV_per_atom_in_ranges_from_the_fermi_level": {"−1.5 to 0 eV": 0.84, "−0.3 to 0 eV": 0.75, "0 to 0.3 eV": 0.66, "0 to 1.5 eV": 1.01}, "shares_at_the_fermi_level_percent": {"Mo 4d": 51, "Pd 4d": 36, "the rest": 13}, "states_at_the_fermi_level_per_eV_per_atom_of_its_element": {"Mo 4d": 1.38, "Pd 4d": 0.33}}, "ground_state": {"method": "r²SCAN", "program": "our DFT code", "energy_above_hull_meV_per_atom": 40, "magnetic_order": "none"}, "notes_on_the_results": {"notes": ["Within 1.5 eV of the Fermi level the density of states, per eV and atom and averaged over about 0.1 eV, is highest (1.79) at +1.00 eV. It stays above half of that from +0.63 to +1.18 eV. Within 1.5 eV of the Fermi level it is lowest (0.51) at +1.35 eV.", "The remaining notes are on the crystal's structure and ground state.", "Learned potentials relaxed some other structures of this formula and put them higher, and DFT didn't calculate them, so one may still be lower."]}, "run_times": {"this_property": ["Our DFT code, r²SCAN single point with density of states (8 atoms, 448 k-points, 2,520-point k-mesh for the density of states): 29 s on 16 vCPUs (Intel Xeon)."]}}